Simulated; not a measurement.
{"formula": "MoNi6Sb", "space_group": "Pmm2", "property": "orbital make-up of the electronic states", "method": {"name": "r²SCAN, with Löwdin's projections of the states", "program": "our DFT code", "known_error": "In our tests on 61 crystals, our DFT code and VASP agreed within 0.05 eV on a centre and 1 point on a share nine times in ten, but another choice of orbitals often changes a share by 10 to 60% of itself, and typically moves a centre by 0.1 eV, or by 0.3 for an early metal's d and 0.7 for a metal's p."}, "notes": ["Our DFT code projects the states on free atoms' orbitals, made orthogonal by Löwdin's method, and our own script averages over energy, so counts and shares are approximate.", "A shell's centre is the mean energy of the middle 80% of its filled states, over all its element's atoms, and its marks are the means around their 10% and 90% points. Its count includes its share of the bonds, so a formally empty shell has one too.", "Energies are from the Fermi level, and states are counted down to −12 eV, or −17 for Mo 4d, Sb 5s and Sb 5p. A shell may have gaps between its marks, so its centre is a mean and needn't be a level. Weight in a distant band can pull a mark far out, and the centre too.", "Densities of states are of both spins, and are converged to about 5%, except beside narrow peaks and in dips. Those at the Fermi level are averaged over about 0.1 eV, so beside a steep edge they take in its tail.", "The rest of the states lies in shells that aren't named, such as most elements' outer s, or in no orbital, as between the atoms. Most metals' empty p shells aren't projected on, so their neighbours' counts and shares take in part of that weight.", "These states are calculated without spin–orbit coupling, which would split Sb 5p."], "structure": {"cell": {"a": 4.227, "b": 5.105, "c": 4.452}, "sites": [["Mo", "1a", 0, 0, 0], ["Ni", "1b", 0, 0.5, 0.0131], ["Ni", "1c", 0.5, 0, 0.6724], ["Ni", "2g", 0, 0.2458, 0.4927], ["Ni", "2h", 0.5, 0.2419, 0.1711], ["Sb", "1d", 0.5, 0.5, 0.6747]], "relaxed_in": "r²SCAN", "starting_structure": "a calculated one from the Open Quantum Materials Database"}, "values": {"filled_shells": {"Mo 4d": {"electrons_per_atom": 5.4, "centre_eV": -3.17, "lower_mark_eV": -5.2, "upper_mark_eV": -0.6}, "Ni 3d": {"electrons_per_atom": 8.9, "centre_eV": -2.13, "lower_mark_eV": -4.0, "upper_mark_eV": -0.7}, "Sb 5s": {"electrons_per_atom": 1.5, "centre_eV": -11.33, "lower_mark_eV": -12.3, "upper_mark_eV": -5.4}, "Sb 5p": {"electrons_per_atom": 3.6, "centre_eV": -5.51, "lower_mark_eV": -7.4, "upper_mark_eV": -2.1}}, "states_at_the_fermi_level_per_eV_per_atom": 0.74, "mean_states_per_eV_per_atom_in_ranges_from_the_fermi_level": {"−1.5 to 0 eV": 1.62, "−0.3 to 0 eV": 0.84, "0 to 0.3 eV": 0.65, "0 to 1.5 eV": 0.68}, "shares_at_the_fermi_level_percent": {"Ni 3d": 63, "Mo 4d": 22, "Sb 5p": 3, "Sb 5s": 1, "the rest": 10}, "states_at_the_fermi_level_per_eV_per_atom_of_its_element": {"Mo 4d": 1.31, "Ni 3d": 0.62, "Sb 5s": 0.05, "Sb 5p": 0.2}}, "ground_state": {"method": "r²SCAN", "program": "our DFT code", "energy_above_hull_meV_per_atom": 58, "magnetic_order": "none"}, "notes_on_the_results": {"notes": ["Within 1.5 eV of the Fermi level the density of states, per eV and atom and averaged over about 0.1 eV, is highest (2.71) at −1.15 eV. It stays above half of that from −2.63 to −0.53 eV, which reaches beyond those 1.5 eV. Within 1.5 eV of the Fermi level it is lowest (0.57) at +0.45 eV."]}, "run_times": {"this_property": ["Our DFT code, r²SCAN single point with density of states (8 atoms, 504 k-points, 3,120-point k-mesh for the density of states): 43 s on 16 vCPUs (AMD EPYC)."]}}